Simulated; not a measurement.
{"what": "the Ga 2p, Al 2p and N 1s XPS lines at a defect", "defect": "a vacancy of N", "place": "1.0 Å into the Al₀.₅Ga₀.₅N from interface 1, the Ga face, (0001), of GaN under Al₀.₅Ga₀.₅N", "stack": "Al₀.₅Ga₀.₅N on GaN(0001)", "series": ["XPS lines: the vacancy at site 161 in a stack of Al₀.₂₅Ga₀.₇₅N on GaN(0001), and in stacks of the same bonding, by the barrier's share of Al"], "model": "The clean cell has 320 atoms and is 12.7 × 11.0 Å in the plane. It repeats 13 Å of GaN and 13 Å of Al₀.₅Ga₀.₅N, with no vacuum. The cell is a coherent (0001) superlattice of 13 Å of GaN and 13 Å of Al₀.₅Ga₀.₅N, with GaN's r²SCAN lattice constant in the plane (a = 3.184 Å). The Al₀.₅Ga₀.₅N is stretched by 1.3%. An alloy is ordered, so that each site's four neighbours have their sublattice's mean composition, and its band edges differ somewhat from a random one's. The stack has no carriers to screen its interfaces' polarisation charges, so each layer has a field, and there is no electron gas. It was built from the ideal lattices, and r²SCAN relaxed its atoms and its period.", "method": "XPS binding energies by ΔSCF in VASP 6.6.1, with plane waves to 420 eV and PAW potentials, in the screened hybrid HSE06, the meta-GGA r²SCAN and the GGA PBEsol, each self-consistent. A binding energy is the total energy with one core electron taken from one atom, less the ground state's, with the atoms held. The valence electrons relax about the hole. The hole is spherical and has no spin, and the other core electrons are frozen, so there are no multiplets, spin–orbit splittings, satellites or widths. The structures were relaxed beforehand in our DFT code's HSE06. The runs have the one k-point (¼, ¼, ¼). The electron leaves the cell, and the hole's periodic images are removed by this study's own solution of Komsa and Pasquarello's model, with the layers' calculated optical permittivities. That leaves a lone hole at its nearest interface, with the thick layer on each side going on for ever, and with any layer of under 8.5 Å between them as it is. No layer has free carriers. The defect has the lowest form that a search found near its site, from starts that were built by rule or proposed by learned potentials. It's named as it was built, and its bonds show what it became. Only a few of the added and near atoms have a hole. Most near ones were picked for a bond to an added atom or for the largest change of their potential in our DFT code, so they aren't typical. Each charge has the spin that a search for lower electronic states found in our DFT code, and keeps it with the hole. Of the charges that stayed at the defect, those given are up to three that HSE06 has lowest as the Fermi level crosses the gap of GaN, with the one at its top, and the neutral one of a bare O vacancy. None under −4 was tried, and those over +4 only for some impurities and added protons. The defect's own images are removed by that model too, with static permittivities, and its cell is lined up with the clean stack at the far atoms. The PAW files are Al_GW, Ga_d and N. VASP's warning from BRMIX comes once, as a charged cell's run starts from neutral atoms' densities, and is harmless there. Where mixing didn't settle, a run went on by direct minimisation, and any error from FEXCP is that first try's.", "known_errors": "Against measurements, this study's HSE06 values (r²SCAN's at metals) were off on average by 0.32 eV (28.4%) in 55 shifts of atoms at interfaces or defects (with the right sign in 50 of the 51 of 0.3 eV or more), 0.33 eV (12.1%) in 16 shifts between layers (with the right sign in 16 of the 16 of 0.3 eV or more) and 0.42 eV (42% of a typical shift of 1 eV) in 38 lines counted from another element's or from a metal's Fermi level. Our marks are 25% with nine right signs in ten for each of the first two groups, and 0.5 eV for the third. By those, the first misses. Without GeO₂'s values, whose miss led us to change Ge's PAW file, the first group was 0.29 eV (26.6%) off, and the first misses. 49 more measured values have no calculated one. A measured peak's assignment to a bonding is itself often inferred, and some were measured on another shell, as Ga's and Ge's 3d. Of the shifts in the first two groups, Ga's 6 were 0.39 eV (55%) off, too small. As a test of the frozen core, HSE06's shifts between gas molecules were set against all-electron ΔSCF in PySCF: Ga 2p was, on average over 2 shifts, 0.08 eV (5%) too large; Al 2p was, on average over 2 shifts, 0.15 eV (12%) off; N 1s was, on average over 5 shifts, 0.07 eV (2%) off. In r²SCAN, a cell of twice the area moved six shifts in three clean stacks by up to 0.04 eV (4% of a shift of 1 eV), and a 4 × 4 mesh of k-points by up to 0.01. A shift between two layers includes this model's interface dipole. Its error can only be judged from the band offsets, which have the functional's own error too. Over this study's defects the size checks average 0.02, 0.03 and 0.07 eV at charges 0, ±1 and ±2 (about 9, 3 and 6% of the initial-state changes), though far-reaching forms have none. At ±3 and ±4, where few have one, the correction for the defect's images averages 0.4 eV (25%). No higher charge has one, so those are the least sure. ", "notes": ["In HSE06, r²SCAN and PBEsol the hole on Al181 in charge 0 moves the unpaired electrons among the defect's atoms, which is counted in its screening, though sudden photoemission need not do that.", "An unpaired electron splits the lines of the atoms that it lies on, and the values are of the mean.", "No value is given where the hole pulls an empty level under the filled ones, and draws electrons into it, which sudden photoemission need not do. That is so in r²SCAN and PBEsol for Ga185 in charge +3.", "A hole and its periodic images can pull an empty level under the filled ones, and the lowest state then has electrons in that level, which sudden photoemission need not put there. Where that happened or was likely, or the run didn't settle, the value is instead that of the state which direct minimisation reaches from the ground state's orbitals, with no empty bands, of which VASP warns. That is so in r²SCAN and PBEsol for Al181 in charge +3."], "conventions": "A shift is positive where the binding energy is higher, and counts from a layer's mean line in the clean stack: Ga 2p and N 1s from that of the GaN and Al 2p from that of the Al₀.₅Ga₀.₅N. A mean line is that of the layer's regular inner atoms, with their mean initial state and the mean screening of up to three of them. A shift's initial-state part is that of the core's Kohn–Sham level in the ground state, and its final-state part is the rest, which comes from how the hole is screened. Each binding energy is calculated as a difference from the same line in a gas, and put on an absolute scale by the measured Al 2p at 79.33 eV in Al(C₅H₇O₂)₃ (as given in Schaaf, Lawrence Berkeley Laboratory preprint LBL-4176, 1975, on an old scale that is probably about 0.2 eV low) and N 1s at 405.56 eV in NH₃ (as given in Huang, J. Chem. Theory Comput., 20, 7990, 2024). A shift uses no measured value. The valence edge of GaN is its bulk's, at the layer's middle in the clean stack, in each functional's own bands, and a crystal's includes spin–orbit coupling. Its distance from this cell's last filled level is our DFT code's, with r²SCAN's for PBEsol. A measurement from the Fermi level is higher by that level's height over the edge. An IAO charge is an atom's charge in our DFT code's intrinsic atomic orbitals, in HSE06, without the hole. Atoms keep their numbers in the clean stack. A depth counts from the plane that divides two layers, which an interface's own atoms can lie on either side of. Interface 1 is the Ga face, (0001), of GaN under Al₀.₅Ga₀.₅N. Interface 2 is the N face, (000-1), of GaN against Al₀.₅Ga₀.₅N. Added atoms follow the last. A change is an atom's binding energy with the defect, less its own in the clean stack. Places in Å count from the defect's centre, with z across the layers. A size check is what a cell of twice the area, relaxed again, would add to a line's initial-state part, going by the potential at that atom in our DFT code's HSE06. The values don't include it.", "mean_lines_of_the_clean_stack": [{"line": "Ga 2p", "layer": "GaN", "inner_atoms": 48, "of_which_a_hole_counts_in_the_mean": 1, "shift_eV": "the zero", "Ga 2p binding energy from the valence edge of GaN, less that of gaseous GaCl₃ from the vacuum, eV": {"HSE06": -11.12, "r²SCAN": -10.55, "PBEsol": -10.23}, "standard_deviation_of_their_initial_state_shifts_in_PBEsol_eV": 0.04, "slope_of_the_layer's_initial_state_shifts_along_z_in_PBEsol_eV_per_nm": 0.18, "part of the line that is screening by the other layers, in the continuum model, eV": 0.01}, {"line": "N 1s", "layer": "GaN", "inner_atoms": 48, "of_which_a_hole_counts_in_the_mean": 1, "shift_eV": "the zero", "N 1s binding energy from the valence edge of GaN, eV": {"HSE06": 395.25, "r²SCAN": 395.7, "PBEsol": 396.17}, "standard_deviation_of_their_initial_state_shifts_in_PBEsol_eV": 0.04, "slope_of_the_layer's_initial_state_shifts_along_z_in_PBEsol_eV_per_nm": 0.18, "part of the line that is screening by the other layers, in the continuum model, eV": 0.01}, {"line": "Al 2p", "layer": "Al₀.₅Ga₀.₅N", "inner_atoms": 24, "of_which_a_hole_counts_in_the_mean": 1, "shift_eV": "the zero", "Al 2p binding energy from the valence edge of GaN, eV": {"HSE06": 71.69, "r²SCAN": 72.25, "PBEsol": 72.52}, "standard_deviation_of_their_initial_state_shifts_in_PBEsol_eV": 0.04, "slope_of_the_layer's_initial_state_shifts_along_z_in_PBEsol_eV_per_nm": -0.2, "part of the line that is screening by the other layers, in the continuum model, eV": -0.01}, {"line": "Ga 2p", "layer": "Al₀.₅Ga₀.₅N", "inner_atoms": 24, "of_which_a_hole_counts_in_the_mean": 1, "shift_eV": {"HSE06": 0.18, "r²SCAN": 0.2, "PBEsol": 0.19}, "Ga 2p binding energy from the valence edge of GaN, less that of gaseous GaCl₃ from the vacuum, eV": {"HSE06": -10.94, "r²SCAN": -10.35, "PBEsol": -10.04}, "standard_deviation_of_their_initial_state_shifts_in_PBEsol_eV": 0.04, "slope_of_the_layer's_initial_state_shifts_along_z_in_PBEsol_eV_per_nm": -0.2, "part of the line that is screening by the other layers, in the continuum model, eV": -0.01}, {"line": "N 1s", "layer": "Al₀.₅Ga₀.₅N", "inner_atoms": 48, "of_which_a_hole_counts_in_the_mean": 1, "shift_eV": {"HSE06": -0.11, "r²SCAN": -0.08, "PBEsol": -0.13}, "N 1s binding energy from the valence edge of GaN, eV": {"HSE06": 395.14, "r²SCAN": 395.62, "PBEsol": 396.04}, "standard_deviation_of_their_initial_state_shifts_in_PBEsol_eV": 0.05, "slope_of_the_layer's_initial_state_shifts_along_z_in_PBEsol_eV_per_nm": -0.2, "part of the line that is screening by the other layers, in the continuum model, eV": -0.01}], "the_same_atoms_in_the_clean_stack": [{"atom": "Ga185", "place": "1.6 Å into the Al₀.₅Ga₀.₅N from interface 1", "bonds_angstrom": {"N165": 1.955, "N161": 1.955, "N201": 1.959, "N174": 1.968}, "iao_charge": 0.84, "Ga 2p shift, eV": {"HSE06": 0.24, "r²SCAN": 0.25, "PBEsol": 0.22}, "parts_of_PBEsol's_shift_eV": {"initial_state": 0.2, "final_state": 0.02}}, {"atom": "Al181", "place": "1.6 Å into the Al₀.₅Ga₀.₅N from interface 1", "bonds_angstrom": {"N197": 1.897, "N161": 1.9, "N176": 1.912, "N169": 1.912}, "iao_charge": 1.08, "Al 2p shift, eV": {"HSE06": 0.09, "r²SCAN": 0.07, "PBEsol": 0.07}, "parts_of_PBEsol's_shift_eV": {"initial_state": 0.09, "final_state": -0.02}}, {"atom": "N174", "place": "1.0 Å into the Al₀.₅Ga₀.₅N from interface 1", "bonds_angstrom": {"Al178": 1.912, "Al184": 1.912, "Ga185": 1.968, "Ga158": 1.968}, "iao_charge": -0.96, "N 1s shift, eV": {"HSE06": 0.04, "r²SCAN": 0.04, "PBEsol": -0.01}, "parts_of_PBEsol's_shift_eV": {"initial_state": -0.24, "final_state": 0.23}}], "with_the_defect": [{"charge": "+3", "net_spin_moment_mu_B": 0, "Fermi levels at which our DFT code's HSE06 has it lowest of the charges that stayed at the defect, in eV over the valence edge of GaN where that layer comes nearest, in a gap of 3.21 eV": [0.0, 0.46], "place": "1.0 Å into the Al₀.₅Ga₀.₅N from interface 1", "atoms_with_a_hole": [{"atom": "Ga185", "which": "2.4 Å from the defect's centre", "place": "1.7 Å into the Al₀.₅Ga₀.₅N from interface 1", "bonds_angstrom": {"N165": 1.868, "N201": 1.872, "N174": 1.875}, "bond_angles_degrees": [116, 118, 122], "iao_charge": 0.88, "Ga 2p shift, eV": {"HSE06": 2.19}, "change_eV": {"HSE06": 1.95}, "size_check_eV": 0.04}, {"atom": "Al181", "which": "2.4 Å from the defect's centre", "place": "1.7 Å into the Al₀.₅Ga₀.₅N from interface 1", "bonds_angstrom": {"N197": 1.813, "N169": 1.822, "N176": 1.824}, "bond_angles_degrees": [117, 117, 123], "iao_charge": 1.11, "Al 2p shift, eV": {"HSE06": 1.95, "r²SCAN": 1.76, "PBEsol": 1.7}, "parts_of_PBEsol's_shift_eV": {"initial_state": 1.79, "final_state": -0.09}, "change_eV": {"HSE06": 1.86, "r²SCAN": 1.69, "PBEsol": 1.63}, "parts_of_PBEsol's_change_eV": {"initial_state": 1.7, "final_state": -0.07}, "size_check_eV": 0.02}, {"atom": "N174", "which": "3.3 Å from the defect's centre", "place": "1.0 Å into the Al₀.₅Ga₀.₅N from interface 1", "bonds_angstrom": {"Ga185": 1.875, "Al178": 1.927, "Al184": 1.952, "Ga158": 1.99}, "iao_charge": -0.93, "N 1s shift, eV": {"HSE06": 1.41, "r²SCAN": 1.33, "PBEsol": 1.17}, "parts_of_PBEsol's_shift_eV": {"initial_state": 1.1, "final_state": 0.07}, "change_eV": {"HSE06": 1.37, "r²SCAN": 1.29, "PBEsol": 1.17}, "parts_of_PBEsol's_change_eV": {"initial_state": 1.34, "final_state": -0.17}, "size_check_eV": 0.05}], "near_atoms_angstrom": {"Al181": [1.95, 1.13, 0.74], "Ga189": [-1.97, 1.1, 0.74], "Ga185": [-0.03, -2.26, 0.74], "Ga145": [-0.03, -0.02, -2.51], "N197": [1.53, 0.89, 2.49], "Al209": [-0.02, -0.01, 3.14], "N169": [3.14, -0.04, 0.0], "N176": [1.55, 2.75, 0.01], "N205": [-1.59, 0.92, 2.56], "N201": [0.0, -1.84, 2.56], "N133": [1.58, 0.91, -2.59], "N165": [1.6, -2.75, -0.02], "N168": [-1.59, 2.76, -0.02], "N141": [-1.65, 0.91, -2.59], "N137": [-0.04, -1.89, -2.59], "N170": [-3.26, -0.04, 0.0], "N174": [-1.67, -2.81, 0.0]}, "PBEsol's initial-state changes of the near atoms' lines, with no hole, eV": {"Al181 2p": 1.7, "Ga189 2p": 1.93, "Ga185 2p": 1.91, "Ga145 2p": 1.74, "N197 1s": 1.3, "Al209 2p": 1.21, "N169 1s": 1.18, "N176 1s": 1.18, "N205 1s": 1.44, "N201 1s": 1.44, "N133 1s": 1.19, "N165 1s": 1.31, "N168 1s": 1.31, "N141 1s": 1.18, "N137 1s": 1.17, "N170 1s": 1.35, "N174 1s": 1.34}}, {"charge": "+1", "net_spin_moment_mu_B": 0, "Fermi levels at which our DFT code's HSE06 has it lowest of the charges that stayed at the defect, in eV over the valence edge of GaN where that layer comes nearest, in a gap of 3.21 eV": [0.47, 3.15], "place": "1.0 Å into the Al₀.₅Ga₀.₅N from interface 1", "atoms_with_a_hole": [{"atom": "Ga185", "which": "2.0 Å from the defect's centre", "place": "1.6 Å into the Al₀.₅Ga₀.₅N from interface 1", "bonds_angstrom": {"N165": 1.942, "N201": 1.943, "N174": 1.948}, "bond_angles_degrees": [108, 110, 113], "iao_charge": 0.67, "Ga 2p shift, eV": {"HSE06": 0.79, "r²SCAN": 0.73, "PBEsol": 0.69}, "parts_of_PBEsol's_shift_eV": {"initial_state": 1.06, "final_state": -0.37}, "change_eV": {"HSE06": 0.55, "r²SCAN": 0.48, "PBEsol": 0.47}, "parts_of_PBEsol's_change_eV": {"initial_state": 0.86, "final_state": -0.39}, "size_check_eV": 0.01}, {"atom": "Al181", "which": "2.0 Å from the defect's centre", "place": "1.6 Å into the Al₀.₅Ga₀.₅N from interface 1", "bonds_angstrom": {"N197": 1.855, "N169": 1.866, "N176": 1.866}, "bond_angles_degrees": [112, 112, 117], "iao_charge": 0.99, "Al 2p shift, eV": {"HSE06": 0.94, "r²SCAN": 0.83, "PBEsol": 0.81}, "parts_of_PBEsol's_shift_eV": {"initial_state": 1.16, "final_state": -0.35}, "change_eV": {"HSE06": 0.85, "r²SCAN": 0.76, "PBEsol": 0.74}, "parts_of_PBEsol's_change_eV": {"initial_state": 1.07, "final_state": -0.33}, "size_check_eV": 0.0}, {"atom": "N174", "which": "3.2 Å from the defect's centre", "place": "1.0 Å into the Al₀.₅Ga₀.₅N from interface 1", "bonds_angstrom": {"Al178": 1.914, "Al184": 1.925, "Ga185": 1.948, "Ga158": 1.971}, "iao_charge": -0.95, "N 1s shift, eV": {"HSE06": 0.41, "r²SCAN": 0.39, "PBEsol": 0.32}, "parts_of_PBEsol's_shift_eV": {"initial_state": 0.21, "final_state": 0.11}, "change_eV": {"HSE06": 0.37, "r²SCAN": 0.35, "PBEsol": 0.32}, "parts_of_PBEsol's_change_eV": {"initial_state": 0.45, "final_state": -0.13}, "size_check_eV": 0.01}], "near_atoms_angstrom": {"Ga189": [-1.64, 0.89, 0.6], "Ga185": [-0.05, -1.87, 0.61], "Ga145": [-0.05, -0.03, -1.96], "Al181": [1.69, 0.97, 0.64], "N197": [1.53, 0.88, 2.48], "N133": [1.55, 0.89, -2.55], "N169": [3.13, -0.03, 0.02], "N176": [1.53, 2.73, 0.02], "N205": [-1.58, 0.91, 2.55], "N201": [0.0, -1.82, 2.55], "Al209": [-0.02, -0.01, 3.14], "N165": [1.58, -2.73, -0.01], "N168": [-1.57, 2.73, -0.01], "N137": [-0.04, -1.86, -2.57], "N141": [-1.63, 0.89, -2.57], "N170": [-3.24, -0.04, 0.01], "N174": [-1.66, -2.79, 0.01]}, "PBEsol's initial-state changes of the near atoms' lines, with no hole, eV": {"Ga189 2p": 0.86, "Ga185 2p": 0.86, "Ga145 2p": 0.91, "Al181 2p": 1.07, "N197 1s": 0.55, "N133 1s": 0.55, "N169 1s": 0.5, "N176 1s": 0.49, "N205 1s": 0.52, "N201 1s": 0.52, "Al209 2p": 0.36, "N165 1s": 0.49, "N168 1s": 0.49, "N137 1s": 0.47, "N141 1s": 0.48, "N170 1s": 0.45, "N174 1s": 0.45}}, {"charge": "0", "net_spin_moment_mu_B": 1, "hirshfeld_spins_in_dft's_HSE06": {"Ga145": 0.2, "Al181": 0.1, "Ga185": 0.13, "Ga189": 0.12}, "Fermi levels at which our DFT code's HSE06 has it lowest of the charges that stayed at the defect, in eV over the valence edge of GaN where that layer comes nearest, in a gap of 3.21 eV": [3.15, 3.21], "place": "1.0 Å into the Al₀.₅Ga₀.₅N from interface 1", "atoms_with_a_hole": [{"atom": "Ga185", "which": "1.9 Å from the defect's centre", "place": "1.6 Å into the Al₀.₅Ga₀.₅N from interface 1", "bonds_angstrom": {"N201": 1.965, "N174": 1.972, "N165": 2.01}, "bond_angles_degrees": [104, 108, 111], "iao_charge": 0.59, "Ga 2p shift, eV": {"HSE06": -0.06, "r²SCAN": -0.08, "PBEsol": -0.07}, "parts_of_PBEsol's_shift_eV": {"initial_state": 0.47, "final_state": -0.54}, "change_eV": {"HSE06": -0.3, "r²SCAN": -0.33, "PBEsol": -0.29}, "parts_of_PBEsol's_change_eV": {"initial_state": 0.27, "final_state": -0.56}, "size_check_eV": 0.01}, {"atom": "Al181", "which": "1.9 Å from the defect's centre", "place": "1.5 Å into the Al₀.₅Ga₀.₅N from interface 1", "bonds_angstrom": {"N169": 1.885, "N176": 1.886, "N197": 1.906}, "bond_angles_degrees": [108, 108, 116], "iao_charge": 0.92, "Al 2p shift, eV": {"HSE06": 0.08, "r²SCAN": 0.03, "PBEsol": 0.09}, "parts_of_PBEsol's_shift_eV": {"initial_state": 0.71, "final_state": -0.62}, "change_eV": {"HSE06": -0.01, "r²SCAN": -0.05, "PBEsol": 0.02}, "parts_of_PBEsol's_change_eV": {"initial_state": 0.62, "final_state": -0.6}, "size_check_eV": 0.01}, {"atom": "N174", "which": "3.3 Å from the defect's centre", "place": "1.0 Å into the Al₀.₅Ga₀.₅N from interface 1", "bonds_angstrom": {"Al184": 1.904, "Al178": 1.907, "Ga158": 1.963, "Ga185": 1.972}, "iao_charge": -0.95, "N 1s shift, eV": {"HSE06": -0.18, "r²SCAN": -0.17, "PBEsol": -0.2}, "parts_of_PBEsol's_shift_eV": {"initial_state": -0.26, "final_state": 0.06}, "change_eV": {"HSE06": -0.22, "r²SCAN": -0.21, "PBEsol": -0.2}, "parts_of_PBEsol's_change_eV": {"initial_state": -0.02, "final_state": -0.18}, "size_check_eV": 0.0}], "near_atoms_angstrom": {"Ga145": [0.07, 0.04, -1.88], "Ga189": [-1.6, 0.76, 0.65], "Ga185": [-0.15, -1.77, 0.66], "Al181": [1.61, 0.94, 0.53], "N197": [1.5, 0.86, 2.43], "N168": [-1.56, 2.67, 0.02], "N165": [1.52, -2.69, 0.02], "N137": [-0.03, -1.81, -2.55], "N141": [-1.59, 0.88, -2.56], "Al209": [-0.05, -0.03, 3.14], "N169": [3.14, -0.03, 0.0], "N176": [1.54, 2.75, 0.0], "N205": [-1.61, 0.91, 2.61], "N201": [-0.02, -1.86, 2.62], "N133": [1.63, 0.94, -2.65], "N170": [-3.28, -0.06, 0.02], "N174": [-1.69, -2.82, 0.02]}, "PBEsol's initial-state changes of the near atoms' lines, with no hole, eV": {"Ga145 2p": 0.18, "Ga189 2p": 0.3, "Ga185 2p": 0.27, "Al181 2p": 0.62, "N197 1s": 0.28, "N168 1s": 0.15, "N165 1s": 0.15, "N137 1s": 0.05, "N141 1s": 0.04, "Al209 2p": 0.03, "N169 1s": 0.11, "N176 1s": 0.1, "N205 1s": 0.0, "N201 1s": -0.01, "N133 1s": -0.1, "N170 1s": -0.01, "N174 1s": -0.02}}], "agreement_of_the_functionals_on_the_changes": {"margin": 0.1, "all methods": {"on_each_atom's_sign": {"agree": 7, "disagree": 0, "too_close_to_tell": 1}, "on_each_pair's_order": {"agree": 27, "disagree": 0, "too_close_to_tell": 1}}, "r²SCAN against HSE06": {"on_each_atom's_sign": {"agree": 7, "disagree": 0, "too_close_to_tell": 1}, "on_each_pair's_order": {"agree": 27, "disagree": 0, "too_close_to_tell": 1}, "mean_difference": -0.0613, "mean_absolute_difference_as_percent_of_the_mean_size": 9.2, "mean_absolute_difference_in_changes_between_atoms_as_percent_of_their_mean_size": 6.9}, "PBEsol against HSE06": {"on_each_atom's_sign": {"agree": 7, "disagree": 0, "too_close_to_tell": 1}, "on_each_pair's_order": {"agree": 27, "disagree": 0, "too_close_to_tell": 1}, "mean_difference": -0.0763, "mean_absolute_difference_as_percent_of_the_mean_size": 13.2, "mean_absolute_difference_in_changes_between_atoms_as_percent_of_their_mean_size": 12.8}}, "median minutes for one hole on 32 CPUs, with each functional starting from the last one's orbitals": {"PBEsol": 10.9, "r²SCAN": 8.1, "HSE06": 108.4}, "run_times": ["single points of the ground state in VASP, in PBEsol, then r²SCAN, then HSE06, 4 runs (319 to 320 atoms): 7,457 to 20,395 s each on 32 vCPUs (AMD EPYC).", "single points with a core hole in VASP, in PBEsol, then r²SCAN, then HSE06, 17 runs (319 to 320 atoms): 5,114 to 23,427 s each on 32 vCPUs (AMD EPYC, Intel Xeon).", "single points with a core hole in VASP, in PBEsol, then r²SCAN, 3 runs (319 atoms): 1,989 to 4,463 s each on 32 vCPUs (AMD EPYC).", "single points with a core hole and no empty bands in VASP, from PBEsol's ground state, in PBEsol, then r²SCAN (319 atoms): 2,119 s on 32 vCPUs (AMD EPYC)."]}